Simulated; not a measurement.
{"formula": "CaRh2Ga2", "space_group": "P4/nmm", "property": "plasma frequency and Fermi velocity", "method": {"name": "r²SCAN", "program": "The DFT code and BoltzTraP2 26.3.1", "known_error": "In our tests on 28 metals, its plasma frequencies missed the measured ones by 13% in the median and were mostly too high, most of all in the magnets Fe and FeSn, at 1.7 and 2.6 times the measured."}, "notes": ["BoltzTraP2 interpolated the bands from 288 irreducible k-points. The sums over the Fermi surface are at 300 K, without spin–orbit coupling. The plasma frequency is Drude's, unscreened. All electrons are taken to have one mean free path λ, which isn't calculated. Correlations that make electrons heavier are left out."], "caution": "The crystal's structure or ground state is in some doubt; see the notes after the results.", "structure": {"origin_choice": 2, "cell": {"a": 4.291, "c": 9.801}, "sites": [["Ca", "2c", 0.25, 0.25, 0.2373], ["Rh", "2a", 0.75, 0.25, 0], ["Rh", "2c", 0.25, 0.25, 0.6255], ["Ga", "2b", 0.75, 0.25, 0.5], ["Ga", "2c", 0.25, 0.25, 0.8767]], "relaxed_in": "r²SCAN", "starting_structure": "a calculated one from the Open Quantum Materials Database"}, "values": {"plasma_frequency_eV": 3.75, "rms_fermi_velocity_1e5_m_per_s": 5.4, "resistivity_times_mean_free_path_1e-16_ohm_m2": 19.5, "lowest_plasma_frequency_eV": 2.77, "highest_plasma_frequency_eV": 4.16, "resistivity_times_mean_free_path_along_best_axis_1e-16_ohm_m2": 16.1, "resistivity_times_mean_free_path_along_worst_axis_1e-16_ohm_m2": 34.1}, "ground_state": {"method": "r²SCAN", "program": "dft", "energy_above_hull_meV_per_atom": 14, "magnetic_order": "none"}, "notes_on_the_results": {"notes": ["The plasma frequency is 4.16 eV in the ab plane and 2.77 along c, with a root mean square of 3.75. On their own k-mesh, these sums have 0.33 states per eV and atom at the Fermi level.", "The resistivity times λ is 16.1 × 10⁻¹⁶ Ω m² in the ab plane and 34.1 along c, with a harmonic mean of 19.5.", "The remaining notes are on the crystal's structure and ground state.", "The crystal lies 14 meV per atom above another structure of this formula, one from OQMD in space group I4/mmm."]}, "run_times": {"this_property": ["r²SCAN single point with band energies (10 atoms, 256 k-points, bands at 50 k-points): 17 s on 4 vCPUs (AMD EPYC).", "r²SCAN single point with band energies, 4 runs (10 atoms, 256 k-points): from 10 s (bands at 126 k-points) to 17 s (bands at 320 k-points) on 16 vCPUs (AMD EPYC), summing to 52 s.", "BoltzTraP2, band interpolation and Boltzmann transport, 3 runs (10 atoms, 8 bands): from 4 s (50 irreducible k-points) to 5 s (288 irreducible k-points) on 4 vCPUs (Intel Xeon), summing to 13 s.", "Together these used 16 vCPU-minutes."]}}